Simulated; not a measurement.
{"formula": "LuPd2Sn", "space_group": "Fm-3m", "property": "Bader charges", "method": {"name": "r²SCAN, with Bader's analysis of the density", "program": "our DFT code", "known_error": "In our tests on over 100 crystals, our DFT code's and VASP's mean charges of an element differed by 0.01 e in the median, and by about 0.3 e at most, in perchlorates, where our DFT code's match a calculation with all the electrons."}, "notes": ["A Bader charge is not an oxidation state: in a salt it's usually smaller, and in an alloy it also counts how the atoms share the space.", "Our own script averages the atoms' charges, and gives any maximum of the density on a bond between two like atoms of a non-metal or metalloid to those atoms.", "Electrons between the atoms, as in an electride, count as an atom's unless the density has a maximum there.", "The values leave out spin–orbit coupling."], "structure": {"cell": {"a": 6.666}, "sites": [["Lu", "4a", 0, 0, 0], ["Pd", "8c", 0.25, 0.25, 0.25], ["Sn", "4b", 0.5, 0.5, 0.5]], "relaxed_in": "r²SCAN", "starting_structure": "a measured one from the Crystallography Open Database"}, "values": {"mean_charges_e": {"Lu": 1.68, "Pd": -0.88, "Sn": 0.08}, "mean_basin_volumes_Å3": {"Lu": 13.6, "Pd": 20.1, "Sn": 20.3}}, "ground_state": {"method": "r²SCAN", "program": "our DFT code", "energy_above_hull_meV_per_atom": 0, "magnetic_order": "none"}, "run_times": {"this_property": ["Our DFT code, r²SCAN single point with Bader charges (4 atoms, 14×14×14 k-mesh): 26 s on 4 vCPUs (Intel Xeon)."]}}